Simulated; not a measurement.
{"formula": "In2Te5", "space_group": "C2/c", "property": "refractive index and optical absorption", "method": {"name": "r²SCAN+rVV10 by independent particles, moved to HSE06's gap, without excitons, local fields, phonons or spin–orbit coupling", "program": "dft", "known_error": "In our tests on 54 crystals with direct gaps over 1.2 eV, it missed the refractive index measured below the gap by 3% on average, while Abbe numbers were about a quarter too high, and absorption near the edge was often only half the measured."}, "notes": ["Local fields would lower the index and the absorption most for light polarised perpendicular to its layers. In our tests on four layered semiconductors, that index less the one within the layers was 0.2 to 0.6 too high, so a large birefringence may be half the real one, and a small one many times too small or of the wrong sign. If p, d or f levels of Te form a band edge, spin–orbit coupling mixes them, which can brighten a weak or forbidden transition, though not one that parity forbids.", "The onsets share the error of HSE06's gap. In our tests on 150 semiconductors to which it gave 1 to 4 eV, HSE06 missed the measured gap by 0.3 eV on average, and was up to about 1 eV too narrow in ionic ones.", "Coordinates of k are in the reciprocal axes of the conventional cell.", "The remaining notes are on the crystal's structure and ground state.", "Without spin–orbit coupling, a narrow gap in r²SCAN+rVV10 of a compound of Sb, Te, Hg or Tl can be too wide as well as too narrow."], "caution": "Some of these results are doubtful; see the notes after them.", "values": {"refractive_index_at_long_wavelengths": 3.51, "electronic_permittivity": 12.3, "refractive_index_at_589_nm": 5.13, "refractive_index_at_589_nm_by_polarisation": {"at 3° from a": 3.81, "nearly perpendicular to the ab plane": 5.26, "along b": 6.09}, "birefringence_at_long_wavelengths": 0.693, "birefringence_at_589_nm": 2.282, "abbe_number": null, "onset_of_direct_absorption_at_1_per_μm_eV": 1.67, "onset_above_band_gap_eV": 0.3, "onset_of_direct_absorption_at_10_per_μm_eV": 1.92, "direct_absorption_at_589_nm_per_μm": 27, "efficiency_of_an_ideal_solar_cell_0.5_μm_thick_by_direct_absorption_percent": 23.2}, "structure": {"cell": {"a": 16.639, "b": 4.333, "c": 41.329, "beta": 100}, "sites": [["In", "8f", 0.0068, 0.0285, 0.4441], ["In", "8f", 0.1357, 0.4711, 0.6112], ["In", "8f", 0.2028, 0.4279, 0.7789], ["Te", "4e", 0, 0.0924, 0.25], ["Te", "8f", 0.038, 0.0277, 0.1264], ["Te", "8f", 0.0572, 0.4605, 0.8012], ["Te", "8f", 0.0907, 0.4727, 0.5405], ["Te", "8f", 0.1708, 0.0057, 0.4691], ["Te", "8f", 0.1854, 0.4306, 0.7081], ["Te", "8f", 0.1856, 0.458, 0.9187], ["Te", "8f", 0.1984, 0.006, 0.3679]], "relaxed_in": "r²SCAN+rVV10", "starting_structure": "a measured one from the Crystallography Open Database"}, "ground_state": {"method": "r²SCAN+rVV10", "program": "dft", "energy_above_hull_meV_per_atom": 0, "magnetic_order": "none"}, "notes_on_the_results": {"notes": ["Every transition is moved up by 0.33 eV, which makes the least direct gap 1.58 eV, as in HSE06. The band gap in HSE06 is 1.36 eV, and without phonons nothing is absorbed between the two.", "The transition across r²SCAN+rVV10's least direct gap, at a point near k = (0.1, 0, 0.43), is forbidden or nearly so: its Kane energy 2|p|²/m is under 0.01 eV. The first transition at that point whose mean Kane energy is 1 eV or more lies 0.13 eV higher.", "The polarisations' onsets lie close together: their spread, from where one reaches 1 per μm to where all do, is 0.04 eV.", "Up to 9 eV, the mean ε₂, smoothed, has a peak of 18 at 2.3 eV.", "Light of 589 nm lies above the direct gap, so the index there is the real part of a complex one, which we haven't tested and which can change fast with the wavelength. The mean index doesn't rise from 656 nm to 486, where it is 4.86 and 4.13, so it has no Abbe number.", "Sunlight (AM1.5G) offers 34.3 mA/cm² above the band gap of 1.36 eV, of which a film 500 nm thick on a mirror, with no reflection at its front, absorbs 23.8 by direct transitions. With only the radiative loss of a perfect absorber with that gap, a film's efficiency would be 23.2%.", "Spin–orbit coupling, which is left out, narrows the band gap by 0.05 eV, and may move the onsets by as much."]}, "run_times": {"this_property": ["HSE06 single point with band energies (42 atoms, 12 k-points, bands at 3 k-points): 1.9 min on 32 vCPUs (AMD EPYC).", "r²SCAN+rVV10 single point with independent-particle optics (42 atoms, 20 k-points, 248 empty bands): 31 min on 32 vCPUs (AMD EPYC).", "r²SCAN+rVV10 single point with independent-particle optics (42 atoms, 20 k-points, 1 k-point for the optics, 69 empty bands): 91 s on 16 vCPUs (AMD EPYC).", "Together these used 18 vCPU-hours."]}}